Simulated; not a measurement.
{"formula": "Sc8Co2In", "space_group": "C2/m", "property": "orbital make-up of the electronic states", "method": {"name": "r²SCAN, with Löwdin's projections of the states", "program": "our DFT code", "known_error": "In our tests on 61 crystals, our DFT code and VASP agreed within 0.05 eV on a centre and 1 point on a share nine times in ten, but another choice of orbitals often changes a share by 10 to 60% of itself, and typically moves a centre by 0.1 eV, or by 0.3 for an early metal's d and 0.7 for a metal's p."}, "notes": ["Our DFT code projects the states on free atoms' orbitals, made orthogonal by Löwdin's method, and our own script averages over energy, so counts and shares are approximate.", "A shell's centre is the mean energy of the middle 80% of its filled states, over all its element's atoms, and its marks are the means around their 10% and 90% points. Its count includes its share of the bonds, so a formally empty shell has one too.", "Energies are from the Fermi level, and states are counted down to −12 eV, or −17 for Sc 3d, In 5s and In 5p. A shell may have gaps between its marks, so its centre is a mean and needn't be a level. Weight in a distant band can pull a mark far out, and the centre too.", "Densities of states are of both spins, and are converged to about 5%, except beside narrow peaks and in dips. Those at the Fermi level are averaged over about 0.1 eV, so beside a steep edge they take in its tail.", "The rest of the states lies in shells that aren't named, such as most elements' outer s, or in no orbital, as between the atoms. Most metals' empty p shells aren't projected on, so their neighbours' counts and shares take in part of that weight.", "The d shell of Sc is wide enough to take in part of the neighbours' states, so its weight in the filled states and at the Fermi level can be too high.", "These states are calculated without spin–orbit coupling, which would split In 5p.", "The remaining notes are on the crystal's structure and ground state.", "r²SCAN puts the magnetic metals Cr, Fe and Co too low in energy beside many of their compounds, so one that has been made can seem unstable, most of all where that element is among its competing phases.", "r²SCAN can give a metal moments that are too large, or that the real one lacks, and can choose the wrong order."], "structure": {"cell": {"a": 8.223, "b": 12.329, "c": 4.794, "beta": 102.94}, "sites": [["Sc", "4g", 0, 0.2523, 0], ["Sc", "4i", 0.3855, 0, 0.199], ["Sc", "8j", 0.1956, 0.1327, 0.5742], ["Co", "4h", 0, 0.3122, 0.5], ["In", "2a", 0, 0, 0]], "relaxed_in": "r²SCAN", "starting_structure": "a calculated one from the Alexandria database"}, "values": {"filled_shells": {"Sc 3d": {"electrons_per_atom": 1.8, "centre_eV": -1.35, "lower_mark_eV": -2.9, "upper_mark_eV": -0.2}, "Co 3d": {"electrons_per_atom": 7.9, "centre_eV": -1.96, "lower_mark_eV": -2.6, "upper_mark_eV": -1.2}, "In 5s": {"electrons_per_atom": 1.3, "centre_eV": -5.87, "lower_mark_eV": -6.6, "upper_mark_eV": -3.5}, "In 5p": {"electrons_per_atom": 3.1, "centre_eV": -1.85, "lower_mark_eV": -3.5, "upper_mark_eV": -0.6}}, "states_at_the_fermi_level_per_eV_per_atom": 0.78, "mean_states_per_eV_per_atom_in_ranges_from_the_fermi_level": {"−1.5 to 0 eV": 0.92, "−0.3 to 0 eV": 0.81, "0 to 0.3 eV": 0.78, "0 to 1.5 eV": 1.27}, "shares_at_the_fermi_level_percent": {"Sc 3d": 74, "Co 3d": 8, "In 5p": 3, "the rest": 15}, "states_at_the_fermi_level_per_eV_per_atom_of_its_element": {"Sc 3d": 0.79, "Co 3d": 0.35, "In 5s": 0.011, "In 5p": 0.27}}, "ground_state": {"method": "r²SCAN", "program": "our DFT code", "energy_above_hull_meV_per_atom": 84, "magnetic_order": "antiferromagnetic"}, "notes_on_the_results": {"notes": ["Within 1.5 eV of the Fermi level the density of states, per eV and atom and averaged over about 0.1 eV, is highest (1.66) at +1.45 eV. Within 1.5 eV of the Fermi level it is lowest (0.72) at −0.25 eV."]}, "run_times": {"this_property": ["Our DFT code, r²SCAN single point with density of states (22 atoms, 120 k-points, 672-point k-mesh for the density of states, spin-polarised): 5.0 min on 16 vCPUs (Intel Xeon)."]}}